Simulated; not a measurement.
{"title": "Diffusion of Ag through Au, by vacancies", "series": ["Ag in elemental metals, on the host's site", "Guests in Au, on the host's site"], "method": "Plane-wave PAW DFT in our DFT code, in a neutral periodic cell of the ideal crystal, of fixed size, at 0 K, with no zero-point energy or spin–orbit coupling. The learned potential PET-MAD-S 1.6 proposed starting structures, and gives none of the values. r²SCAN relaxed them with quicker settings: a 2×2×2 k-mesh, a smearing of 0.2 eV, coarser grids, larger cores for a host's late metals, and plane waves that fade out around 390 eV. r²SCAN's energies are single points at those structures, on a 6×6×6 mesh (interpolated from a coarser one) with that cutoff at 450 eV and a search for lower electronic and magnetic states, and are extrapolated from a smearing of 0.1 eV to none. PBEsol, RPBE and optB86b-vdW gave single points on the coarse mesh, with spin only where r²SCAN has moments and with those structures stretched to each one's own lattice, and take r²SCAN's correction for the mesh.", "search": "The potential found 3 forms and tried 19 paths between them. r²SCAN then made 4 relaxations, screened the saddles that could matter by single points, and made 2 climbing-image elastic bands, from bent starts. No saddle's vibrations were calculated. The search allows one vacancy, within 5.3 Å of the guest, and at most one host atom on a wrong site, so it leaves out clusters of vacancies. This is diffusion through the perfect lattice, while in a real film grain boundaries are often much faster.", "definitions": "The migration barrier is the highest saddle of the lowest path found on which the guest can travel without end, over the defect's lowest form. The pair has to travel as a whole, so the vacancy must also get round the guest, or leave it and come back. A binding energy is positive where the two attract. The activation energies are the highest saddle over the lone guest on its site, with and without the cost of making the vacancy, and hold at low temperature while few guests are paired. But where a vacancy costs less than the binding energy, most guests on these sites are paired in equilibrium, so the one with equilibrium vacancies counts from the pair, and equals the migration barrier. Clusters aren't allowed for. A guest that prefers another sort of site has to pay that difference too. A removed host atom joins the host. A relaxation volume is by how much the defect would swell a free crystal, and directions are on the conventional cell's three axes.", "known_errors": "Against measurements, the main method's activation energies were 7% off on average (0.23 eV, and at worst 32% too low, for Pt in Pt) for self-diffusion in 9 metals, and 6% off on average (0.22 eV, and at worst 17% too high, for Al in Zr) for 14 solutes in Ni, W, Ti and Zr. Differences between guests in one host were off by 0.28 eV, which is 74% of their mean size, and 10 of the 11 over 0.3 eV had the right sign. That misses our mark for the differences. The barrier wasn't checked apart from the other terms. In tests, a final mesh 1.6 times as dense moved 9 barriers by 0.01 eV on average (0.4% of their size, and 0.03 eV at most), and 21 vacancies' formation energies by 0.03 eV on average (1.4% of their size, and 0.13 eV at most). Cells of twice the size moved 14 barriers by 0.09 eV on average (3.0% of their size, and 0.39 eV at most), and 12 vacancies' formation energies by 0.07 eV on average (2.3% of their size, and 0.29 eV at most). VASP in our DFT code's place moved 7 barriers by 0.01 eV on average (0.3% of their size, and 0.02 eV at most), and 4 vacancies' formation energies by 0.01 eV on average (0.3% of their size, and 0.02 eV at most). The search can miss a lower path or form. Of 53 routes that a test searched again, twice as hard and with other potentials, 4 ended with a saddle or a resting form over 0.1 eV lower, and 2 with one that much higher, by up to 23% of the barrier. Binding energies are less sure in proportion. The denser mesh moved 7 of them by 0.03 eV on average (9% of their size, and 0.06 eV at most), and the larger cells moved 10 by 0.04 eV (10%, and 0.14 eV at most).", "host": {"name": "Au", "structure": "face-centred cubic", "space_group": "Fm-3m (225)", "r²SCAN lattice constants, Å": [4.125, 4.125, 4.125], "r²SCAN bulk modulus, GPa": 154, "supercell": "108 sites, at least 12.37 Å from their images"}, "values": {"migration barrier, eV": {"r²SCAN": 0.54, "PBEsol": 0.68, "RPBE": 0.5, "optB86b-vdW": 0.6}, "vacancy's formation energy, eV": {"r²SCAN": 0.43, "PBEsol": 0.66, "RPBE": 0.29, "optB86b-vdW": 0.61}, "activation energy with equilibrium vacancies, eV": {"r²SCAN": 0.98, "PBEsol": 1.35, "RPBE": 0.79, "optB86b-vdW": 1.21}, "binding energy of the lowest pair, eV": {"r²SCAN": 0.0, "PBEsol": -0.01, "RPBE": 0.0, "optB86b-vdW": -0.01}, "activation energy at a fixed concentration of vacancies, eV": {"r²SCAN": 0.55, "PBEsol": 0.69, "RPBE": 0.5, "optB86b-vdW": 0.6}, "r²SCAN binding energy of a pair 5.05 Å apart, eV": 0.0, "the path's highest hop that moves the guest": {"in which": "the guest moves 2.77 Å", "its top over the lowest pair, eV": {"r²SCAN": 0.54, "PBEsol": 0.67, "RPBE": 0.5, "optB86b-vdW": 0.6}}, "directions": "That barrier is for travel in all three dimensions.", "agreement": "r²SCAN, PBEsol, RPBE and optB86b-vdW put the migration barrier from 0.50 to 0.68 eV, a spread of 33% of r²SCAN's value."}, "rates": {"about": "Each is log₁₀ of a rate in s⁻¹, as ν exp(−E/kT) with that functional's energy. ν is 1.6 THz, the frequency in a sine-shaped well of the limiting hop's r²SCAN height, length and mass. That leaves out the entropy and the number of equivalent hops, which can add two or more decades, and an error of 0.1 eV is 0.75 decades at 400 °C.", "one pair's passages over the highest saddle": {"100 °C": {"r²SCAN": 4.9, "PBEsol": 3.0, "RPBE": 5.5, "optB86b-vdW": 4.2}, "400 °C": {"r²SCAN": 8.1, "PBEsol": 7.1, "RPBE": 8.5, "optB86b-vdW": 7.8}, "800 °C": {"r²SCAN": 9.7, "PBEsol": 9.0, "RPBE": 9.9, "optB86b-vdW": 9.4}}, "one guest atom's, with equilibrium vacancies": {"100 °C": {"r²SCAN": -1.0, "PBEsol": -6.0, "RPBE": 1.6, "optB86b-vdW": -4.2}, "400 °C": {"r²SCAN": 4.9, "PBEsol": 2.1, "RPBE": 6.3, "optB86b-vdW": 3.1}, "800 °C": {"r²SCAN": 7.6, "PBEsol": 5.9, "RPBE": 8.5, "optB86b-vdW": 6.5}}}, "the lowest form, in r²SCAN": {"form": "The guest is on a site of Au, 0.02 Å from its centre. Empty site: Au (5.0 Å from the guest).", "guest's nearest atoms' distances, Å": {"Au": [2.9, 2.9, 2.9, 2.91, 2.91, 2.92, 2.92, 2.92, 2.92, 2.92, 2.93, 2.93]}, "guest's Bader charge, e": 0.31, "guest's Bader volume, Å³": 15.2, "guest's moment, μB": 0.0, "relaxation volume, Å³": -7.0, "atoms around the guest (x y z from it, Å)": "Au -2.05 0.00 -2.05; Au 2.05 -2.05 0.00; Au 0.00 -2.05 2.05; Au 2.07 0.02 -2.05; Au -2.05 0.02 2.07; Au 0.00 2.07 -2.05; Au -2.05 2.07 0.01; Au 2.06 0.01 2.06; Au 2.06 2.07 0.01; Au 0.01 2.07 2.06; Au -2.05 -2.09 -0.03; Au -0.03 -2.09 -2.05"}, "the highest saddle, in r²SCAN": {"on a hop in which": "the guest moves 2.77 Å", "guest's nearest atoms' distances, Å": {"Au": [2.69, 2.69, 2.69, 2.69, 3.09, 3.09, 3.12, 3.12]}, "guest's Bader charge, e": 0.31, "guest's Bader volume, Å³": 18.3, "guest's moment, μB": 0.0, "relaxation volume, Å³": -3.9, "atoms around the guest (x y z from it, Å)": "Au 1.06 -1.06 -2.24; Au 1.07 -1.07 2.23; Au -1.08 1.08 2.22; Au -1.08 1.08 -2.22; Au 2.95 -0.94 -0.01; Au 0.94 -2.95 -0.01; Au -0.96 2.97 -0.01; Au -2.97 0.96 0.00"}, "path": {"about": "Energies here are r²SCAN's with the quicker settings, over form A, which is the lowest with the final ones. These hops can be repeated without end, and each round advances the guest by 2.06 Å along [1 0 0] on average.", "forms": {"A": {"energy, eV": 0.0, "form": "The guest is on a site of Au, 0.02 Å from its centre. Empty site: Au (5.0 Å from the guest)."}, "B": {"energy, eV": 0.01, "form": "The guest is on a site of Au, 0.01 Å from its centre. Empty site: Au (4.1 Å from the guest)."}, "C": {"energy, eV": 0.04, "form": "The guest is on a site of Au, 0.08 Å from its centre. Empty site: Au (2.8 Å from the guest)."}}, "hops": [{"from": "B", "to": "C", "in which": "an atom of Au moves 2.77 Å", "top, eV": 0.45}, {"from": "C", "to": "C", "in which": "the guest moves 2.77 Å", "top, eV": 0.5}, {"from": "C", "to": "B", "in which": "an atom of Au moves 2.77 Å", "top, eV": 0.45}]}, "run_times": ["r²SCAN relaxation of the perfect supercell, in our DFT code (108 atoms): 112 s on 16 vCPUs (AMD EPYC).", "r²SCAN single points at the full cutoff, on the fine mesh with a search for lower electronic states, and on the coarse mesh, in our DFT code, 7 runs (107 to 108 atoms): 39 to 43 s each on one H100.", "single points in PBEsol, RPBE, optB86b-vdW, in our DFT code, 4 runs (107 to 108 atoms): 10 to 24 s each on one H100.", "relaxations of a reference crystal or molecule in each functional, in our DFT code, 4 runs (1 atoms): 12 to 16 s each on 8 vCPUs (AMD EPYC, Intel Xeon).", "a search for forms and paths with the learned potential PET-MAD-S 1.6, which only proposes structures (107 atoms): 321 s on 8 vCPUs (AMD EPYC).", "a stretch of the search for the lowest path, which is many r²SCAN relaxations and elastic bands, in our DFT code (107 atoms): 43 s on one H100.", "a search for single sites' forms with the learned potential PET-MAD-S 1.6, which only proposes structures, 2 runs (107 to 108 atoms): 100 to 205 s each on 4 vCPUs (Intel Xeon).", "r²SCAN relaxations of one site, in our DFT code, 2 runs (107 to 108 atoms): 84 to 153 s each on 8 vCPUs (AMD EPYC, Intel Xeon)."]}